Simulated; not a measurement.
{"series": "Wet etching by HBr, with 3 further water molecules: M(OH)₂(H₂O)–PH₂", "what_changes": "the element M", "about": "These values are gathered from the members' own records, and the series may have further members that aren't given here. A pair of members is compared in the methods that have both. The methods disagree on it if two put it in opposite orders, each by more than any stated margin, and it's otherwise too close to tell if one is within that margin. Signs are counted likewise. A percentage is null where the mean size is within the margin. Agreement between methods doesn't show that they're right.", "quantities": [{"quantity": "the free-energy barrier at 25 °C, in kJ/mol, as the largest rise from the separate reactants, their complex or an intermediate", "methods_and_checks": ["Each cluster is a free molecule, whose name gives the bond that breaks after a dash, or as atoms 1 and 2 of its SMILES, and one step's rate isn't a film's etch rate. The functionals' values are def2-TZVPD single points by PySCF 2.15.1, in SMD water unless another continuum is named, on B3LYP-D4's structures, which a learned potential proposed, and with B3LYP-D4's vibrations. Any CCSD(T) is Psi4 1.11's DLPNO, with MP2's correction to the basis limit and ωB97M-V's solvation. The separate reactants are the cluster alone, and the etchant with its waters, each at 1 mol/L but for water, which is pure. Every method's barrier is along the path whose top is the lowest found by ωB97M-V, though it may start from a minimum beside that path, and every method's highest free energy is on that same path, which needn't be the lowest by the other methods. These calculations missed their check against measurements. ωB97M-V's barriers are 13 kJ/mol (17%) off on average for molecules in water, and order 49 of 53 clearly different pairs rightly, but its differences are about as far off as the measured ones are large. Against films' etch rates it's 27 kJ/mol (30%) off for Si, Ge and their compounds, and 44 (54%) too low for metals' oxides. It orders only 24 of 35 clear pairs of films rightly, and wrongly makes nitride faster than silica in dilute HF, and Ge slower than Si in H₂O₂.", "A metal starts with at most four neighbours here, fewer than it has in many solids, and so may react far more easily than its film. Its levels include its uptake of water, which is taken to be fast, so they aren't like for like with a nonmetal's. It can take up only the case's own few waters, which it shares with any second metal, so it may still have too few.", "The etchant's parts start together, and the cost of bringing them together from a dilute bath is left out."], "members": [{"member": "Al(OH)₂(H₂O)–PH₂", "note": "Binding first. Its zero leaves out the coming together of Br⁻ and H₃O⁺ from a dilute bath, whose free energy is +25 kJ/mol by ωB97M-V at 1 mol/L, from three waters round each.", "ωB97M-V": 40.8, "PBE0-D3(BJ)": 35.2, "r²SCAN-D4": 40.4, "LC-ωPBE-D3(BJ)": 37.2, "ωB97M-V in C-PCM": 37.7}, {"member": "Ga(OH)₂(H₂O)–PH₂", "note": "Binding first. Its zero leaves out the coming together of Br⁻ and H₃O⁺ from a dilute bath, whose free energy is +25 kJ/mol by ωB97M-V at 1 mol/L, from three waters round each. Its record lists a doubt.", "ωB97M-V": 73.4, "PBE0-D3(BJ)": 60.7, "r²SCAN-D4": 55.5, "LC-ωPBE-D3(BJ)": 61.0, "CCSD(T)": 74.2, "ωB97M-V in C-PCM": 72.3}, {"member": "In(OH)₂(H₂O)–PH₂", "note": "Binding first. Its zero leaves out the coming together of Br⁻ and H₃O⁺ from a dilute bath, whose free energy is +25 kJ/mol by ωB97M-V at 1 mol/L, from three waters round each.", "ωB97M-V": 95.6, "PBE0-D3(BJ)": 76.6, "r²SCAN-D4": 76.7, "LC-ωPBE-D3(BJ)": 78.3, "CCSD(T)": 93.7, "ωB97M-V in C-PCM": 103.0}], "agreement": {"margin": 4.0, "all methods": {"on_each_member's_sign": {"agree": 3, "disagree": 0}, "on_each_pair's_order": {"agree": 3, "disagree": 0}}, "PBE0-D3(BJ) against ωB97M-V": {"on_each_member's_sign": {"agree": 3, "disagree": 0}, "on_each_pair's_order": {"agree": 3, "disagree": 0}, "mean_difference": -12.4, "mean_absolute_difference_as_percent_of_the_mean_size": 17.8, "mean_absolute_difference_in_changes_between_members_as_percent_of_their_mean_size": 24.5}, "r²SCAN-D4 against ωB97M-V": {"on_each_member's_sign": {"agree": 3, "disagree": 0}, "on_each_pair's_order": {"agree": 3, "disagree": 0}, "mean_difference": -12.4, "mean_absolute_difference_as_percent_of_the_mean_size": 17.7, "mean_absolute_difference_in_changes_between_members_as_percent_of_their_mean_size": 33.8}, "LC-ωPBE-D3(BJ) against ωB97M-V": {"on_each_member's_sign": {"agree": 3, "disagree": 0}, "on_each_pair's_order": {"agree": 3, "disagree": 0}, "mean_difference": -11.1, "mean_absolute_difference_as_percent_of_the_mean_size": 15.9, "mean_absolute_difference_in_changes_between_members_as_percent_of_their_mean_size": 25.0}, "ωB97M-V in C-PCM against ωB97M-V": {"on_each_member's_sign": {"agree": 3, "disagree": 0}, "on_each_pair's_order": {"agree": 3, "disagree": 0}, "mean_difference": 1.07, "mean_absolute_difference_as_percent_of_the_mean_size": 5.5, "mean_absolute_difference_in_changes_between_members_as_percent_of_their_mean_size": 19.2}, "CCSD(T) against ωB97M-V": {"on_each_member's_sign": {"agree": 2, "disagree": 0}, "on_each_pair's_order": {"agree": 1, "disagree": 0}, "mean_difference": -0.55, "mean_absolute_difference_as_percent_of_the_mean_size": 1.6, "mean_absolute_difference_in_changes_between_members_as_percent_of_their_mean_size": 12.2}}}, {"quantity": "the path's highest free energy above the separate reactants at 25 °C, in kJ/mol", "methods_and_checks": ["Each cluster is a free molecule, whose name gives the bond that breaks after a dash, or as atoms 1 and 2 of its SMILES, and one step's rate isn't a film's etch rate. The functionals' values are def2-TZVPD single points by PySCF 2.15.1, in SMD water unless another continuum is named, on B3LYP-D4's structures, which a learned potential proposed, and with B3LYP-D4's vibrations. Any CCSD(T) is Psi4 1.11's DLPNO, with MP2's correction to the basis limit and ωB97M-V's solvation. The separate reactants are the cluster alone, and the etchant with its waters, each at 1 mol/L but for water, which is pure. Every method's barrier is along the path whose top is the lowest found by ωB97M-V, though it may start from a minimum beside that path, and every method's highest free energy is on that same path, which needn't be the lowest by the other methods. These calculations missed their check against measurements. ωB97M-V's barriers are 13 kJ/mol (17%) off on average for molecules in water, and order 49 of 53 clearly different pairs rightly, but its differences are about as far off as the measured ones are large. Against films' etch rates it's 27 kJ/mol (30%) off for Si, Ge and their compounds, and 44 (54%) too low for metals' oxides. It orders only 24 of 35 clear pairs of films rightly, and wrongly makes nitride faster than silica in dilute HF, and Ge slower than Si in H₂O₂.", "A metal starts with at most four neighbours here, fewer than it has in many solids, and so may react far more easily than its film. Its levels include its uptake of water, which is taken to be fast, so they aren't like for like with a nonmetal's. It can take up only the case's own few waters, which it shares with any second metal, so it may still have too few.", "The etchant's parts start together, and the cost of bringing them together from a dilute bath is left out."], "members": [{"member": "Al(OH)₂(H₂O)–PH₂", "ωB97M-V": 20.7, "PBE0-D3(BJ)": 3.9, "r²SCAN-D4": 1.8, "LC-ωPBE-D3(BJ)": 10.4, "ωB97M-V in C-PCM": 8.3}, {"member": "Ga(OH)₂(H₂O)–PH₂", "ωB97M-V": 25.9, "PBE0-D3(BJ)": 6.6, "r²SCAN-D4": 6.3, "LC-ωPBE-D3(BJ)": 11.5, "CCSD(T)": 25.1, "ωB97M-V in C-PCM": 12.1}, {"member": "In(OH)₂(H₂O)–PH₂", "ωB97M-V": 22.4, "PBE0-D3(BJ)": 4.7, "r²SCAN-D4": 4.1, "LC-ωPBE-D3(BJ)": 6.4, "CCSD(T)": 21.3, "ωB97M-V in C-PCM": 9.7}], "agreement": {"margin": 4.0, "all methods": {"on_each_member's_sign": {"agree": 2, "disagree": 0, "too_close_to_tell": 1}, "on_each_pair's_order": {"agree": 0, "disagree": 0, "too_close_to_tell": 3}}, "PBE0-D3(BJ) against ωB97M-V": {"on_each_member's_sign": {"agree": 2, "disagree": 0, "too_close_to_tell": 1}, "on_each_pair's_order": {"agree": 0, "disagree": 0, "too_close_to_tell": 3}, "mean_difference": -17.9, "mean_absolute_difference_as_percent_of_the_mean_size": 78.0, "mean_absolute_difference_in_changes_between_members_as_percent_of_their_mean_size": null}, "r²SCAN-D4 against ωB97M-V": {"on_each_member's_sign": {"agree": 2, "disagree": 0, "too_close_to_tell": 1}, "on_each_pair's_order": {"agree": 1, "disagree": 0, "too_close_to_tell": 2}, "mean_difference": -18.9, "mean_absolute_difference_as_percent_of_the_mean_size": 82.3, "mean_absolute_difference_in_changes_between_members_as_percent_of_their_mean_size": null}, "LC-ωPBE-D3(BJ) against ωB97M-V": {"on_each_member's_sign": {"agree": 3, "disagree": 0}, "on_each_pair's_order": {"agree": 0, "disagree": 0, "too_close_to_tell": 3}, "mean_difference": -13.6, "mean_absolute_difference_as_percent_of_the_mean_size": 59.0, "mean_absolute_difference_in_changes_between_members_as_percent_of_their_mean_size": null}, "ωB97M-V in C-PCM against ωB97M-V": {"on_each_member's_sign": {"agree": 3, "disagree": 0}, "on_each_pair's_order": {"agree": 0, "disagree": 0, "too_close_to_tell": 3}, "mean_difference": -13.0, "mean_absolute_difference_as_percent_of_the_mean_size": 56.4, "mean_absolute_difference_in_changes_between_members_as_percent_of_their_mean_size": null}, "CCSD(T) against ωB97M-V": {"on_each_member's_sign": {"agree": 2, "disagree": 0}, "on_each_pair's_order": {"agree": 0, "disagree": 0, "too_close_to_tell": 1}, "mean_difference": -0.95, "mean_absolute_difference_as_percent_of_the_mean_size": 3.9, "mean_absolute_difference_in_changes_between_members_as_percent_of_their_mean_size": null}}}, {"quantity": "the free energy of the whole reaction with the neutral reagent, between separate molecules with no explicit water at 25 °C, in kJ/mol", "methods_and_checks": ["Each cluster is a free molecule, whose name gives the bond that breaks after a dash, or as atoms 1 and 2 of its SMILES, and one step's rate isn't a film's etch rate. The functionals' values are def2-TZVPD single points by PySCF 2.15.1, in SMD water unless another continuum is named, on B3LYP-D4's structures, which a learned potential proposed, and with B3LYP-D4's vibrations. Any CCSD(T) is Psi4 1.11's DLPNO, with MP2's correction to the basis limit and ωB97M-V's solvation. The separate reactants are the cluster alone, and the etchant with its waters, each at 1 mol/L but for water, which is pure.", "Against eight measured equilibria, ωB97M-V's net reactions are 28 kJ/mol (109%) too favourable for the four in which HF replaces a borate's OH, and 6 (47%) off on average for the rest."], "members": [{"member": "Al(OH)₂(H₂O)–PH₂", "ωB97M-V": -131.5, "PBE0-D3(BJ)": -122.7, "r²SCAN-D4": -128.1, "LC-ωPBE-D3(BJ)": -125.3, "CCSD(T)": -130.0, "ωB97M-V in C-PCM": -131.0}, {"member": "Ga(OH)₂(H₂O)–PH₂", "ωB97M-V": -91.3, "PBE0-D3(BJ)": -86.5, "r²SCAN-D4": -89.6, "LC-ωPBE-D3(BJ)": -88.6, "CCSD(T)": -88.2, "ωB97M-V in C-PCM": -90.8}, {"member": "In(OH)₂(H₂O)–PH₂", "ωB97M-V": -80.4, "PBE0-D3(BJ)": -75.4, "r²SCAN-D4": -78.4, "LC-ωPBE-D3(BJ)": -80.6, "CCSD(T)": -80.4, "ωB97M-V in C-PCM": -78.9}], "agreement": {"margin": 4.0, "all methods": {"on_each_member's_sign": {"agree": 3, "disagree": 0}, "on_each_pair's_order": {"agree": 3, "disagree": 0}}, "PBE0-D3(BJ) against ωB97M-V": {"on_each_member's_sign": {"agree": 3, "disagree": 0}, "on_each_pair's_order": {"agree": 3, "disagree": 0}, "mean_difference": 6.2, "mean_absolute_difference_as_percent_of_the_mean_size": 6.1, "mean_absolute_difference_in_changes_between_members_as_percent_of_their_mean_size": 7.8}, "r²SCAN-D4 against ωB97M-V": {"on_each_member's_sign": {"agree": 3, "disagree": 0}, "on_each_pair's_order": {"agree": 3, "disagree": 0}, "mean_difference": 2.37, "mean_absolute_difference_as_percent_of_the_mean_size": 2.3, "mean_absolute_difference_in_changes_between_members_as_percent_of_their_mean_size": 3.3}, "LC-ωPBE-D3(BJ) against ωB97M-V": {"on_each_member's_sign": {"agree": 3, "disagree": 0}, "on_each_pair's_order": {"agree": 3, "disagree": 0}, "mean_difference": 2.9, "mean_absolute_difference_as_percent_of_the_mean_size": 3.0, "mean_absolute_difference_in_changes_between_members_as_percent_of_their_mean_size": 12.5}, "CCSD(T) against ωB97M-V": {"on_each_member's_sign": {"agree": 3, "disagree": 0}, "on_each_pair's_order": {"agree": 3, "disagree": 0}, "mean_difference": 1.53, "mean_absolute_difference_as_percent_of_the_mean_size": 1.5, "mean_absolute_difference_in_changes_between_members_as_percent_of_their_mean_size": 6.1}, "ωB97M-V in C-PCM against ωB97M-V": {"on_each_member's_sign": {"agree": 3, "disagree": 0}, "on_each_pair's_order": {"agree": 3, "disagree": 0}, "mean_difference": 0.833, "mean_absolute_difference_as_percent_of_the_mean_size": 0.8, "mean_absolute_difference_in_changes_between_members_as_percent_of_their_mean_size": 2.0}}}]}